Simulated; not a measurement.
{"formula": "HfTiSnO6", "space_group": "P4_2nm", "property": "lattice thermal conductivity", "of": {"temperature_K": 600}, "method": {"name": "the phonons' Boltzmann equation with three-phonon, four-phonon and isotope scattering, and wave-like tunnelling between branches, on forces from r²SCAN", "program": "The DFT code, phono3py 4.13 and FourPhonon 1.3, with our own scripts for the force constants", "known_error": "In our test of r²SCAN near 300 K on 7 crystals with such strongly damped phonons, it was typically a factor of 1.4 from the measured value, and mostly too low."}, "notes": ["Hf and Ti are ordered here on sites with like surroundings, over which a real sample may mix them at random. The conductivity is the ordered model's. Scattering by disorder is left out, so the disordered alloy's may be several times lower, above all where it mixes unlike masses.", "The conductivity is a mean over directions, for the perfect lattice as it is at 0 K, whether or not that survives to this temperature.", "The force constants were fitted to the forces in 78 randomly displaced supercells, with Born charges found by perturbation theory with r²SCAN.", "The strongest bonds set the cubic forces' share, which says little of a loosely held atom.", "The carriers' medians are weighted by the heat that each mode carries, and that of the free path needn't be the product of the other two. These medians follow whichever modes still carry the heat, so more scattering can raise them.", "Branches are counted from the lowest at each wavevector.", "The phonons' mesh has 405 wavevectors, and a listed mode's share of the heat is that of all its equivalent wavevectors together. The modes nearest Γ also stand for the longer waves that the mesh misses, so their shares, and those of the lowest frequencies, depend on the mesh.", "Tunnelling between branches is in the conductivity, and is left out of the shares of the heat and of the medians.", "Wavevectors q are in the reciprocal axes of the conventional cell.", "The values leave out spin–orbit coupling.", "The remaining notes are on the crystal's structure and ground state.", "The gap in r²SCAN is typically 20 to 30% too narrow, by our tests."], "caution": "Some of these results are doubtful; see the notes after them.", "structure": {"cell": {"a": 4.736, "c": 9.382}, "sites": [["Hf", "2a", 0, 0, 0], ["Ti", "2a", 0, 0, 0.3316], ["Sn", "2a", 0, 0, 0.6667], ["O", "4c", 0.1919, 0.1919, 0.1747], ["O", "4c", 0.1902, 0.1902, 0.4944], ["O", "4c", 0.2044, 0.2044, 0.8323]], "relaxed_in": "r²SCAN", "starting_structure": "a calculated one from the Alexandria database"}, "values": {"conductivity_W_per_m_K": 4.1, "conductivity_by_axis_W_per_m_K": {"a": 4.1, "b": 4.1, "c": 4.2}, "isotopically_pure_conductivity_W_per_m_K": 4.1, "conductivity_in_100_nm_grains_W_per_m_K": 3.3, "conductivity_by_axis_within_one_100_nm_grain_W_per_m_K": {"a": 3.3, "b": 3.3, "c": 3.1}, "frequency_below_which_heat_is_carried_in_100_nm_grains_cm-1": {"50%": 87, "90%": 264}, "percent_of_heat_by_the_lowest_three_branches_in_100_nm_grains": 51, "lattice_thermal_diffusivity_mm2_per_s": 1.3, "isochoric_heat_capacity_MJ_per_m3_K": 3.27, "heat_carriers": {"median_free_path_nm": 13, "median_speed_km_per_s": 3.4, "median_lifetime_ps": 3.4, "percent_of_heat_capacity_that_carries_half_the_heat": 0.67}, "frequency_below_which_heat_is_carried_cm-1": {"50%": 71, "90%": 232}, "percent_of_heat_by_frequency_cm-1": {"0 to 50": 33, "50 to 100": 34, "100 to 150": 14, "150 to 200": 5, "200 to 250": 4, "250 to 300": 3, "300 to 350": 1, "over 350": 4}, "percent_of_heat_by_branch": {"1": 28, "2": 17, "3": 17, "4": 3, "5": 5, "6": 3, "7 to 54": 26}, "modes_that_carry_the_most_heat": [{"branch": 1, "at": "q = (1/9, 0, 0)", "equivalent_wavevectors": 4, "frequency_cm-1": 30, "speed_km_per_s": 3.7, "lifetime_ps": 39, "percent_of_heat": 6.1}, {"branch": 3, "at": "q = (0, 0, 1/5)", "equivalent_wavevectors": 2, "frequency_cm-1": 57, "speed_km_per_s": 7.8, "lifetime_ps": 17, "percent_of_heat": 5.3}, {"branch": 3, "at": "q = (1/9, 0, 0)", "equivalent_wavevectors": 4, "frequency_cm-1": 49, "speed_km_per_s": 6.0, "lifetime_ps": 12, "percent_of_heat": 4.7}, {"branch": 1, "at": "q = (1/9, 0, 1/5)", "equivalent_wavevectors": 8, "frequency_cm-1": 38, "speed_km_per_s": 3.4, "lifetime_ps": 19, "percent_of_heat": 4.2}, {"branch": 1, "at": "q = (0, 0, 1/5)", "equivalent_wavevectors": 2, "frequency_cm-1": 27, "speed_km_per_s": 3.6, "lifetime_ps": 43, "percent_of_heat": 2.8}, {"branch": 2, "at": "q = (0, 0, 1/5)", "equivalent_wavevectors": 2, "frequency_cm-1": 27, "speed_km_per_s": 3.6, "lifetime_ps": 43, "percent_of_heat": 2.8}, {"branch": 1, "at": "q = (1/9, 1/9, 1/5)", "equivalent_wavevectors": 8, "frequency_cm-1": 37, "speed_km_per_s": 2.8, "lifetime_ps": 21, "percent_of_heat": 2.7}, {"branch": 2, "at": "q = (1/9, 0, 1/5)", "equivalent_wavevectors": 8, "frequency_cm-1": 49, "speed_km_per_s": 4.4, "lifetime_ps": 6.8, "percent_of_heat": 2.5}], "heat_capacity_weighted_anharmonic_linewidth_percent_of_frequency": 5.2, "cubic_forces_at_classical_thermal_displacements_percent_of_harmonic": 20, "four_phonon_percent_of_heat_carrying_phonons_scattering": 12, "tunnelling_percent_of_conductivity": 20}, "ground_state": {"method": "r²SCAN", "program": "dft", "energy_above_hull_meV_per_atom": 51, "magnetic_order": "none"}, "notes_on_the_results": {"notes": ["The conductivity would be 11% higher without four-phonon scattering, and 1% higher in the relaxation-time approximation.", "Our own correction for the longest sound waves, which phono3py's mesh samples poorly, gives 13% of the conductivity.", "The grains' walls are taken to scatter every phonon. The conductivity in grains includes 0.82 W/(m K) of tunnelling, which was calculated again with the walls' scattering added to the modes' widths. The values by axis within one grain include tunnelling.", "Tunnelling isn't calculated again for the mean values without four-phonon scattering and with one isotope of each element, but is held at 0.82 W/(m K).", "By the fitted force constants, the lowest optical mode at Γ is 74 cm⁻¹, moving the atoms mostly perpendicular to c, with 84% of its kinetic energy on Hf; and the lowest mode of the waves that double the cell, at Z, is 55 cm⁻¹, moving the atoms mostly perpendicular to c, with 63% of its kinetic energy on Hf and 19% on Sn. A mode can be low because its atoms are heavy, so these shares needn't show which atom is held most loosely.", "At 600 K its phonons are strongly damped. Heat then also shifts their frequencies, which is left out, and can change the value by a third or more.", "A separate calculation of its harmonic spectrum, by frozen waves, found no imaginary mode at its own wavevectors."]}, "run_times": {"this_property": ["Drawing of randomly displaced supercells: 3 s on 4 vCPUs (AMD EPYC).", "r²SCAN single point, 74 runs: from 9 s (54 atoms, 2×2×2 k-mesh) to 46 s (90 atoms, 2×2×2 k-mesh) on 16 vCPUs (Intel Xeon), summing to 29 min.", "r²SCAN single point, 8 runs: from 42 s (54 atoms, 6 k-points) to 50 s (72 atoms, 4 k-points) on 4 vCPUs (Intel Xeon), summing to 6.3 min.", "r²SCAN DFPT permittivity and Born charges with their ground state (18 atoms, 64 k-points, further k-points of its own for the field's response): 30 s on 16 vCPUs (Intel Xeon).", "phono3py and FourPhonon, phonon Boltzmann transport with three-phonon scattering and randomly sampled four-phonon processes, after a fit of force constants to given forces (18 atoms, 405 three-phonon q-points): 2.4 min on 16 vCPUs (Intel Xeon).", "Together these used 8.8 vCPU-hours."]}}